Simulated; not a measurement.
{"formula": "Ca3La2N4", "space_group": "C2/m", "property": "band gap", "method": {"name": "HSE06, without phonons or spin–orbit coupling, but for the values that name the coupling", "program": "dft"}, "notes": ["The change that spin–orbit coupling makes to the gap is from HSE06 made self-consistent with it.", "Coordinates of k are in the reciprocal axes of the conventional cell."], "values": {"band_gap_eV": 0.38, "gap_type": "indirect", "valence_top_at": "zone-boundary point k = (1, 0, 0)", "conduction_bottom_at": "Γ", "least_direct_gap_eV": 0.52, "least_direct_gap_at": "Γ", "band_gap_with_spin_orbit_eV": 0.39, "least_direct_gap_with_spin_orbit_eV": 0.54}, "structure": {"cell": {"a": 11.854, "b": 3.583, "c": 9.079, "beta": 118.04}, "sites": [["Ca", "2a", 0, 0, 0], ["Ca", "4i", 0.2163, 0, 0.8376], ["La", "4i", 0.3997, 0, 0.6337], ["N", "4i", 0.1974, 0, 0.3037], ["N", "4i", 0.4057, 0, 0.1163]], "relaxed_in": "r²SCAN", "starting_structure": "a calculated one from the Alexandria database"}, "ground_state": {"method": "r²SCAN", "program": "dft", "energy_above_hull_meV_per_atom": 78, "band_gap_eV": 0.07, "magnetic_order": "none"}, "notes_on_the_results": {"on_the_method": {"known_error": "In our tests on 27 semiconductors to which it gave under 1 eV, HSE06 missed the measured gap by 0.2 eV on average."}}, "run_times": {"this_property": ["HSE06 single point with band energies, 4 runs (9 atoms): from 25 s (81 k-points, bands at 6 k-points) to 33 s (81 k-points, bands at 5 k-points) on 16 vCPUs (AMD EPYC), summing to 2.0 min.", "r²SCAN+SOC single point with band energies (9 atoms, 144 k-points, with a search for the band edges over many further k-points): 21 s on 16 vCPUs (AMD EPYC).", "HSE06+SOC single point with band energies, 2 runs (9 atoms, 81 k-points): 2.4 min (bands at 1 k-point) and 3.5 min (bands at 5 k-points) on 16 vCPUs (AMD EPYC).", "Together these used 2.2 vCPU-hours."]}}